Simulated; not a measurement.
{"formula": "MgTe", "space_group": "P6_3mc", "property": "point defect", "of": {"defect": "interstitial Te"}, "method": {"name": "r²SCAN+rVV10 supercell at one k-point, searched from several starting structures in PBEsol, corrected for its size, and set against HSE06's band edges", "program": "VASP 6.6.1, with our DFT code for the band edges and the permittivity, and pydefect 0.10.1 for the correction", "known_error": "This sort of defect wasn't checked systematically, but donors' levels deeper than 0.1 eV were 0.4 eV from measured ones on average, and anion vacancies' 0.6 eV; formation energies were 0.5 eV off for Schottky and Frenkel pairs, nearly all in halides, and a like calculation of neutral oxygen vacancies was 0.8 eV off."}, "notes": ["Charges from +4 to −2 were calculated, in a supercell of 48 atoms whose images lie 11.8 Å apart. There, at one mean-value k-point, away from Γ, VASP relaxed 28 defect structures with PBEsol, and then, with r²SCAN+rVV10, the best at each charge that the defect held. A relaxation stops, often at its first step in the second functional, once it is predicted to gain under 4 meV more in the first or 8 meV in the second, and that gain is counted. One that runs out of steps may have up to 50 meV left. The size correction (after Kumagai and Oba) uses a static permittivity of 7.1 to 7.5 by axis.", "The remaining notes are on the crystal's structure and ground state.", "The gap in r²SCAN+rVV10 is typically 20 to 30% too narrow, by our tests.", "With spin–orbit coupling a gap in r²SCAN+rVV10 is usually too narrow, so it needn't be nearer the real one than the gap without."], "caution": "Some of these results are doubtful; see the notes after them.", "values": {"host_band_gap_eV": 3.38, "stable_charges": [2, 1, 0, -2], "transition_levels": [{"charges": "+2/+1", "above_valence_band_eV": 0.41, "below_conduction_band_eV": 2.97}, {"charges": "+1/0", "above_valence_band_eV": 0.6, "below_conduction_band_eV": 2.77}, {"charges": "0/-2", "above_valence_band_eV": 2.37, "below_conduction_band_eV": 1.0}], "formation_energy_with_fermi_level_at_valence_band_top_eV": {"+4": 1.47, "+3": 1.02, "+2": 0.57, "+1": 0.98, "0": 1.58, "-2": 6.32}, "formation_energy_with_fermi_level_in_mid_gap_eV": 1.58, "growth_for_these_energies": {"favours_the_defect": "most", "chemical_potentials_from_elements_at_0_K_eV": {"Te": -0.09}, "in_equilibrium_with": ["solid MgTe₂ from the Materials Project"]}, "opposite_growth": {"chemical_potentials_from_elements_at_0_K_eV": {"Te": -2.06}, "in_equilibrium_with": ["elemental Mg"], "adds_to_formation_energy_eV": 1.97}, "unpaired_electrons": {"+2": 0, "+1": 1, "0": 0, "-2": 0}}, "structure": {"cell": {"a": 4.559, "c": 7.426}, "sites": [["Mg", "2b", "1/3", "2/3", 0], ["Te", "2b", "1/3", "2/3", 0.3762]], "relaxed_in": "r²SCAN+rVV10", "starting_structure": "a measured one from the Crystallography Open Database"}, "ground_state": {"method": "r²SCAN+rVV10", "program": "our DFT code", "energy_above_hull_meV_per_atom": 0, "magnetic_order": "none"}, "notes_on_the_results": {"notes": ["Aligned by the mean electrostatic potential, HSE06's valence-band top lies 0.27 eV below r²SCAN+rVV10's, and its conduction-band bottom 0.03 eV below r²SCAN+rVV10's, whose gap is 3.14 eV with the supercell's settings. These values leave out spin–orbit coupling, which narrows the ground state's gap by 0.26 eV. Unless it is said below, a deep level stays put while those edges move, so its depth changes by that edge's shift.", "The level (0/−2) takes more than one electron at once (negative U), and there the charge −1 lies 0.29 eV higher with its hole self-trapped (and its self-interaction taken out).", "At a charge of −2, it has 6 Mg at 2.89 to 2.92 Å and 3 Te at 3.46 Å. At a charge of 0, it has 3 Mg at 2.72 to 2.95 Å and 1 Te at 2.78 Å, and one Te atom has moved 1.5 Å away from it. At a charge of +1, with one unpaired electron and 63% of the atoms' spin on two Te, it has 1 Te at 2.73 Å and 3 Mg at 2.80 to 3.02 Å, and one Te atom has moved 1.5 Å away from it. At a charge of +2, it has 1 Mg at 2.76 Å and 3 Te at 2.81 to 3.21 Å, and one Mg atom has moved 1.7 Å away from it.", "From its element at 0 K, whatever else that would form, it costs 0.09 eV less.", "The following capture's numbers are only for information, and aren't settled, since one of its two states is never stable. At a charge of −1 the defect can capture an electron from the conduction-band bottom, which frees 1.29 eV. The atoms then move, by 5.2 amu^½ Å in mass-weighted distance, and give 0.71 eV to phonons, so the emission peaks at 0.58 eV. Of that relaxation, 0.13 eV is the correction for the cell's size, mostly for the ions' polarisation beyond it. The motion and its forces are only those within the cell. By the forces that set off that motion, the phonons' mean energy is 23 meV, and so the Huang–Rhys factor is 31. That makes the band 0.30 eV wide at half its height in the cold, and 0.46 eV at 300 K. The two states' parabolas cross 0.12 eV up, which is the classical barrier to capture without light. Any error in HSE06's gap passes into these energies. This capture is at the level (−1/−2), 2.09 eV above the valence-band top and 1.29 eV below the conduction-band bottom. That isn't among the levels above, since the state at a charge of −1 misses being stable by 0.29 eV where it comes nearest. In that state the hole traps itself. It is shared by two Te, which close from 3.46 to 3.11 Å and hold 40% and 31% of its orbital.", "At a charge of +4 and −2 at least one starting structure didn't settle, or rearranged the whole cell, and is left out.", "With the Fermi level at the valence-band top, the formation energy is 4.24 eV at a charge of −1. By these runs that charge is never stable.", "With the Fermi level less than 0.21 eV below the conduction-band bottom its energy is below zero, so it would form until it had pushed the Fermi level back.", "The size correction reaches 4.0 eV, so the energy at a charge of +4 and +3 is less sure. The charge +1 is stable by only 0.10 eV, which is within this method's error, so it may not be stable at all. Each charge's spin was chosen in PBEsol, at a k-point that splits degenerate levels, so a higher one may be the true one. Only the nearest neighbours are listed, so longer bonds may be left out. HSE06 often makes so wide a gap too narrow, by a few tenths of an eV or, in the widest, by over 2 eV, so levels may lie further from one edge or both than is given, and one just inside the true gap may be missed. The edges' error also passes into the formation energies of charged states, and of those with a shallow or localised carrier."]}, "run_times": {"this_property": ["Our DFT code, r²SCAN single point, 2 runs (4 atoms): 2 s (75 k-points) and 3 s (320 k-points) on 4 vCPUs (AMD EPYC).", "Our DFT code, r²SCAN single point with band energies, 3 runs (4 atoms): from 2 s (75 k-points, bands at 3 k-points) to 5 s (75 k-points, bands at 60 k-points) on 4 vCPUs (AMD EPYC), summing to 10 s.", "Our DFT code, HSE06 single point with band energies (4 atoms, 48 k-points, bands at 3 k-points): 14 s on 16 vCPUs (Intel Xeon).", "Our DFT code, r²SCAN DFPT Γ-point phonons, permittivity and Born charges with their ground state (4 atoms, 75 k-points, 600-point k-mesh for the field's response in a reduced basis): 68 s on 4 vCPUs (AMD EPYC).", "pydefect, finite-size charge corrections, 37 runs: 2 to 3 s each on 4 vCPUs, summing to 80 s.", "Its runs, timed or not, include those on the perfect crystal, and any on an element, but not those behind its hull of competing phases."]}}